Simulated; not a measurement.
{"conductor": "NiSi (MnP type)", "space_group": "Pnma", "boundary": "(111) twin boundary", "disorientation_deg": 83, "guest": "F as an interstitial", "series": ["The resistance that guests add to the (111) twin boundary of NiSi (MnP type)", "The resistance that F adds to conductors' grain boundaries"], "method": "Landauer transmission at zero bias between two semi-infinite perfect crystals, from plane-wave PAW DFT in our DFT code, in r²SCAN, PBEsol and LAK (the meta-GGA of Lebeda, Aschebrock and Kümmel), all on one structure. The junction's potential comes from a slab of 481 atoms, with about 15 Å or more of each crystal, k-points that span 38 Å or more, a Gaussian smearing of 0.1 eV and no search for lower electronic states. Each crystal's potential comes from a bulk run of its own. The plane waves fade out smoothly around 570 eV in r²SCAN, 510 eV in PBEsol and 570 eV in LAK. The conductance per area, G, is averaged over the electrons' energies at 300 K, with the atoms at rest, and is summed over 232 inequivalent k-points in r²SCAN, which the program refined. With G₁ and G₂ the perfect crystals' ballistic conductances, the specific resistance is 1/G − (1/G₁ + 1/G₂)/2, a formula that takes the arriving electrons' directions to be randomised. 1 fΩ m² is 10⁻¹⁵ Ω m². Those sizes and methods are of the cell with 0.88 guests per nm². The clean boundary has the same cutoffs, in its own repeat.", "structure_found_by": "The clean boundary is flat, ordered and at 0 K. 1,863 trials on interatomic potentials, ranked by the learned potential PET-MAD, proposed its forms, at the crystal's own composition. r²SCAN relaxed the best in a periodic bicrystal, whose boundaries are about 13 Å apart, and this is the lowest that ended soundly, or the simplest that ties with it. It was then set between two perfect crystals at r²SCAN's lattice, which were held at the offset of that bicrystal's grains, and r²SCAN relaxed the 20 Å between them again, in a slab with about 7 Å or more of each. At 0.88 guests per nm², a learned potential proposed the guest's sites, r²SCAN relaxed 7 of them, and the lowest sound one was taken. Every cell was relaxed as a bicrystal with guests at one of its two boundaries, whose grains could part and slide, and then between perfect crystals as the clean one was. The guests are an ordered array, and not a random one. The dilute guest had no moment over 0.1 μB, so no cell has spin.", "tests": "On 15 ordered grain boundaries in 11 conductors, 25 Å of each crystal in the slab changed the resistance by at most 0.5%. Relaxing a region about 10 Å thicker around each of those boundaries changed its resistance by at most 2%. As a second code, SIESTA with TBtrans repeated 200 of our smaller ordered boundaries in PBEsol, on the same structures and by the same formula. Of those, 95 had a guest, and 183 were drawn at random. It gave no result on 2 more. Our DFT code's whole resistance differed from SIESTA's by a median 1.3%, and by at most 20%. In seven null tests, in which the guest was the host's own atom in a shaken supercell, the resistance came within 1.5% of the clean boundary's, and our margin for a real change is twice that. Without the refined run, what the guests add in the main method moved by a median 0.2% of the clean boundary's resistance, and by at most 3%, in 51 cells of 19 cases. A null test at copper's coherent twin was then 3.6% off, so without that run the margin is 7% at a boundary that reflects under a tenth.", "lab_check": "We found no usable measurement of what a known amount of an impurity adds to a boundary's resistance. On elemental metals' clean boundaries this method missed its lab check, as in earlier studies, since real polycrystals resisted up to several times as much.", "the_dilute_site": {"about": "In r²SCAN, PBEsol and RPBE, on r²SCAN's structures, scaled to each method's lattice, at a fixed length and at 0 K. A negative energy favours the boundary over the guest's lowest such site in the bulk. In 20 tests, twice the area moved such an energy by about 0.04 eV on average (3 to 6% of the mean size), and by 0.2 eV at most. The lab check above isn't of these energies.", "sort": "an added atom", "distance_from_the_boundary's_plane_A": 0.0, "segregation_energy_eV": {"r²SCAN": -1.65, "PBEsol": -1.85, "RPBE": -1.5}}, "by_coverage": [{"guests_per_nm2": 0.88, "guests'_spacing_along_their_rows_and_between_those_A": [10.1, 11.3], "doubts": ["Some of these results are doubtful; see the notes after them."], "results": {"r²SCAN": {"specific_resistance_fOhm_m2": 1.68, "conductance_per_fOhm_m2": 0.3019, "perfect_crystal's_ballistic_conductance_per_fOhm_m2": 0.612, "percent_of_channels_reflected": 50.7, "program's_estimate_of_the_k_sum's_error_in_the_conductance_percent": 0.8}, "PBEsol": {"specific_resistance_fOhm_m2": 1.59, "conductance_per_fOhm_m2": 0.3126, "perfect_crystal's_ballistic_conductance_per_fOhm_m2": 0.621, "percent_of_channels_reflected": 49.7, "program's_estimate_of_the_k_sum's_error_in_the_conductance_percent": 0.7}, "LAK": {"specific_resistance_fOhm_m2": 1.75, "conductance_per_fOhm_m2": 0.2944, "perfect_crystal's_ballistic_conductance_per_fOhm_m2": 0.607, "percent_of_channels_reflected": 51.5, "program's_estimate_of_the_k_sum's_error_in_the_conductance_percent": 0.7}}, "clean_boundary's_specific_resistance_fOhm_m2": {"r²SCAN": 1.55, "PBEsol": 1.47, "LAK": 1.63}, "added_resistance_fOhm_m2": {"r²SCAN": 0.12, "PBEsol": 0.12, "LAK": 0.12}, "added_as_percent_of_the_clean": {"r²SCAN": 8, "PBEsol": 8, "LAK": 8}, "agreement": "All 3 methods with a value have it raise the resistance, by 8%.", "in_r²SCAN": {"guest's_neighbours_within_1.25_times_its_shortest_bonds_A": {"Si": [1.82, 1.82]}, "widening_over_the_clean_boundary_A": 0.06, "grains'_slide_from_the_start_A": 0.0, "largest_change_in_a_distance_under_3.5_A_from_the_start_A": 0.04, "guest's_Bader_charge_e": -0.99}, "notes_on_the_results": {"doubts": ["In r²SCAN and PBEsol and LAK this cell or the clean one lacks the second, refined self-consistent run, so their difference is less sure."]}}], "the_boundary": {"about": "In r²SCAN, for the clean boundary in the periodic bicrystal. A bond joins unlike atoms within 2.94 Å. An atom is disturbed if its neighbours lie, as a root mean square, over a tenth of the shortest bond from their places in either grain.", "lattice_constants_A": [5.111, 3.345, 5.569], "energy_J_m2": 0.748, "excess_volume_A3_per_A2": 0.21, "repeat's_area_A2": 38.1, "the_boundary's_plane_is": "a mirror", "disturbed_atoms_per_nm2": 36.8, "net_bonds_missing_per_nm2": 10.5, "shortest_distances_A": {"bicrystal": {"Ni–Ni": 2.59, "Ni–Si": 2.23, "Si–Si": 2.27}, "bulk": {"Ni–Ni": 2.64, "Ni–Si": 2.26, "Si–Si": 2.65}}}, "structure_at_0.88_guests_per_nm2": {"guest's_place_among_the_atoms_between_counted_from_0": 99, "repeat_in_the_plane_A": [[10.3848, 6.2326, 0.0], [-7.9396, 6.2326, 0.0]], "lower_crystal": {"fills_the_heights_below_A": 2.6, "vectors_A": [[6.1081, 0.0, 0.0], [-1.8314, 6.2326, 0.0], [-1.8314, 1.2567, 2.5006]], "atoms_A": [["Ni", -0.11, 8.729, 7.468], ["Ni", 1.047, 12.454, 8.68], ["Ni", 3.185, 12.474, 10.236], ["Ni", 2.028, 8.749, 9.024], ["Si", 0.622, 11.957, 6.382], ["Si", 0.315, 10.276, 9.238], ["Si", 2.453, 9.246, 11.322], ["Si", 2.76, 10.927, 8.465]]}, "atoms_between_A": [["Ni", -1.706, 2.468, 2.731], ["Ni", -3.536, 8.701, 2.73], ["Ni", 2.57, 8.699, 2.729], ["Si", 6.424, 8.405, 3.466], ["Si", 2.144, 2.174, 3.463], ["Si", 0.314, 8.407, 3.467], ["Ni", 4.711, 9.933, 3.678], ["Ni", 0.432, 3.703, 3.68], ["Ni", -1.398, 9.934, 3.681], ["Si", 7.946, 5.472, 3.82], ["Si", -4.268, 5.465, 3.817], ["Si", 1.837, 5.474, 3.818], ["Si", 2.452, 10.694, 3.873], ["Si", -1.823, 4.463, 3.878], ["Si", 4.285, 4.466, 3.874], ["Ni", 5.694, 6.232, 4.027], ["Ni", -6.524, 6.227, 4.022], ["Ni", -0.417, 6.231, 4.026], ["Si", 3.974, 7.756, 4.237], ["Si", -0.3, 1.525, 4.234], ["Si", -2.132, 7.758, 4.24], ["Ni", 1.718, 7.465, 4.973], ["Ni", 7.828, 7.466, 4.976], ["Ni", -4.389, 7.462, 4.961], ["Ni", -3.534, 3.72, 5.238], ["Ni", 2.568, 3.728, 5.23], ["Ni", 0.74, 9.954, 5.237], ["Si", 4.592, 9.653, 5.959], ["Si", 0.311, 3.426, 5.964], ["Si", -1.515, 9.657, 5.965], ["Ni", 2.882, 11.183, 6.164], ["Ni", 4.714, 4.96, 6.167], ["Ni", -1.401, 4.953, 6.177], ["Si", -6.099, 6.717, 6.315], ["Si", 0.004, 6.72, 6.327], ["Si", 6.12, 6.722, 6.329], ["Si", 8.569, 5.717, 6.388], ["Si", -3.649, 5.716, 6.391], ["Si", 2.461, 5.719, 6.399], ["Ni", -0.416, 1.25, 6.518], ["Ni", 3.858, 7.484, 6.525], ["Ni", -2.257, 7.484, 6.531], ["Si", 3.98, 2.786, 6.711], ["Si", 2.145, 9.007, 6.74], ["Si", -2.128, 2.777, 6.754], ["Ni", 1.721, 2.478, 7.456], ["Ni", 6.0, 8.717, 7.465], ["Ni", -0.112, 8.709, 7.473], ["Ni", -5.369, 4.966, 7.714], ["Ni", 6.85, 4.969, 7.722], ["Ni", 0.736, 4.973, 7.724], ["Si", 2.758, 10.913, 8.449], ["Si", 4.582, 4.698, 8.462], ["Si", -1.52, 4.69, 8.474], ["Ni", 8.99, 6.208, 8.692], ["Ni", -3.245, 6.209, 8.713], ["Ni", 2.854, 6.214, 8.723], ["Si", 0.002, 1.734, 8.811], ["Si", 4.288, 7.945, 8.819], ["Si", -1.822, 7.946, 8.828], ["Si", -5.488, 6.958, 8.89], ["Si", 6.753, 6.976, 8.904], ["Si", 0.63, 6.967, 8.911], ["Ni", 3.861, 2.497, 8.967], ["Ni", 2.032, 8.754, 9.022], ["Ni", -2.247, 2.523, 9.044], ["Si", 2.153, 4.041, 9.196], ["Si", 0.321, 10.27, 9.213], ["Si", -3.963, 4.043, 9.217], ["Ni", 4.138, 9.929, 9.94], ["Ni", 5.967, 3.693, 9.949], ["Ni", -0.138, 3.697, 9.966], ["Ni", 5.013, 6.207, 10.208], ["Ni", -7.22, 6.212, 10.221], ["Ni", -1.108, 6.211, 10.253], ["Si", 8.916, 5.919, 11.051], ["Si", -3.34, 5.857, 11.066], ["Si", 2.85, 5.854, 11.142], ["Ni", 1.045, 7.417, 11.141], ["Ni", -5.102, 7.387, 11.158], ["Ni", 7.138, 7.458, 11.179], ["Si", 4.278, 2.871, 11.274], ["Ni", 2.071, 3.658, 11.369], ["Si", 4.866, 8.219, 11.377], ["Si", 0.626, 1.959, 11.392], ["Si", 2.453, 9.277, 11.398], ["Si", -1.195, 8.195, 11.413], ["Ni", -4.043, 3.672, 11.428], ["Si", -1.812, 3.008, 11.429], ["Ni", 0.262, 9.911, 11.431], ["Si", 6.613, 5.247, 11.51], ["Si", 0.395, 5.222, 11.596], ["Si", -5.768, 5.202, 11.596], ["Ni", 2.347, 11.193, 12.733], ["Ni", -2.884, 7.397, 12.735], ["Ni", 5.081, 6.347, 12.735], ["Ni", 3.066, 7.56, 12.735], ["Ni", -1.058, 1.238, 12.735], ["Ni", -1.937, 4.921, 12.734], ["F", 4.592, 3.906, 12.735], ["Si", 0.395, 5.222, 13.873], ["Si", -5.768, 5.202, 13.873], ["Si", 6.613, 5.246, 13.959], ["Ni", 0.262, 9.91, 14.038], ["Si", -1.812, 3.008, 14.04], ["Ni", -4.043, 3.671, 14.042], ["Si", -1.194, 8.194, 14.057], ["Si", 2.453, 9.278, 14.07], ["Si", 0.626, 1.957, 14.077], ["Si", 4.866, 8.218, 14.092], ["Ni", 2.07, 3.657, 14.1], ["Si", 4.277, 2.872, 14.197], ["Ni", 7.139, 7.457, 14.29], ["Ni", -5.101, 7.386, 14.313], ["Si", 2.851, 5.853, 14.326], ["Ni", 1.045, 7.416, 14.328], ["Si", -3.34, 5.857, 14.403], ["Si", 8.917, 5.918, 14.417], ["Ni", -1.107, 6.21, 15.217], ["Ni", -7.22, 6.212, 15.249], ["Ni", 5.013, 6.206, 15.262], ["Ni", -0.138, 3.696, 15.503], ["Ni", 5.968, 3.692, 15.521], ["Ni", 4.138, 9.928, 15.529], ["Si", -3.963, 4.042, 16.252], ["Si", 0.321, 10.27, 16.256], ["Si", 2.154, 4.04, 16.273], ["Ni", -2.247, 2.523, 16.424], ["Ni", 2.032, 8.754, 16.445], ["Ni", 3.861, 2.496, 16.503], ["Si", 0.63, 6.967, 16.558], ["Si", 6.754, 6.975, 16.566], ["Si", -5.488, 6.958, 16.58], ["Si", -1.822, 7.945, 16.642], ["Si", 4.287, 7.944, 16.651], ["Si", 0.001, 1.733, 16.66], ["Ni", 2.854, 6.213, 16.746], ["Ni", -3.246, 6.208, 16.757], ["Ni", 8.99, 6.208, 16.777], ["Si", -1.52, 4.689, 16.995], ["Si", 4.582, 4.697, 17.007], ["Si", 2.758, 10.912, 17.02], ["Ni", 0.737, 4.973, 17.745], ["Ni", 6.85, 4.969, 17.748], ["Ni", -5.368, 4.965, 17.756], ["Ni", -0.112, 8.709, 17.997], ["Ni", 6.0, 8.716, 18.005], ["Ni", 1.721, 2.478, 18.014], ["Si", -2.128, 2.777, 18.715], ["Si", 2.145, 9.007, 18.729], ["Si", 3.98, 2.786, 18.759], ["Ni", -2.257, 7.484, 18.939], ["Ni", 3.858, 7.484, 18.945], ["Ni", -0.416, 1.25, 18.952], ["Si", 2.461, 5.719, 19.07], ["Si", -3.649, 5.716, 19.078], ["Si", 8.569, 5.717, 19.081], ["Si", 6.119, 6.722, 19.141], ["Si", 0.004, 6.719, 19.143], ["Si", -6.099, 6.717, 19.155], ["Ni", -1.401, 4.953, 19.292], ["Ni", 4.714, 4.96, 19.302], ["Ni", 2.882, 11.183, 19.305], ["Si", -1.516, 9.656, 19.505], ["Si", 0.311, 3.426, 19.506], ["Si", 4.591, 9.652, 19.51], ["Ni", -3.534, 3.72, 20.231], ["Ni", 0.74, 9.954, 20.232], ["Ni", 2.568, 3.727, 20.24], ["Ni", 1.718, 7.465, 20.496], ["Ni", -4.389, 7.462, 20.508], ["Ni", 7.828, 7.466, 20.494], ["Si", 3.974, 7.756, 21.233], ["Si", -2.132, 7.758, 21.229], ["Si", -0.3, 1.525, 21.236], ["Ni", 5.694, 6.232, 21.443], ["Ni", -0.417, 6.23, 21.443], ["Ni", -6.524, 6.227, 21.448], ["Si", 2.452, 10.694, 21.596], ["Si", 4.285, 4.465, 21.595], ["Si", -1.823, 4.463, 21.591], ["Si", 7.946, 5.471, 21.65], ["Si", 1.837, 5.473, 21.652], ["Si", -4.268, 5.465, 21.652], ["Ni", 4.711, 9.933, 21.792], ["Ni", -1.398, 9.934, 21.789], ["Ni", 0.432, 3.703, 21.79], ["Si", 6.424, 8.405, 22.003], ["Si", 0.314, 8.406, 22.003], ["Si", 2.144, 2.174, 22.007], ["Ni", -1.706, 2.468, 22.738], ["Ni", 2.57, 8.698, 22.741], ["Ni", -3.536, 8.701, 22.739]], "upper_crystal": {"fills_the_heights_above_A": 22.869, "vectors_A": [[-6.1081, 0.0, 0.0], [1.8314, -6.2326, 0.0], [1.8314, -1.2567, 2.5006]], "atoms_A": [["Ni", 3.185, 12.474, 15.234], ["Ni", 2.028, 8.749, 16.446], ["Ni", -0.11, 8.729, 18.002], ["Ni", 1.047, 12.454, 16.79], ["Si", 2.453, 9.246, 14.147], ["Si", 2.76, 10.927, 17.004], ["Si", 0.621, 11.957, 19.088], ["Si", 0.315, 10.276, 16.231]]}}, "run_times": ["r²SCAN relaxation between two leads, in our DFT code (110 atoms): 18 s on one H200.", "r²SCAN relaxation of a bicrystal and its third vector, in our DFT code, 2 runs (240 to 241 atoms): 62 to 347 s each on 32 vCPUs (AMD EPYC, AMD EPYC 9755).", "r²SCAN relaxation between two leads, in our DFT code, in which at least one calculation stopped for want of memory: 1,289 s on 32 vCPUs (AMD EPYC 9755).", "r²SCAN relaxation between two leads, in our DFT code (331 atoms): 42 s on one H100.", "r²SCAN transmission in our DFT code (481 atoms): 2,020 s on one H100.", "PBEsol transmission in our DFT code (481 atoms): 1,092 s on one H100.", "LAK transmission in our DFT code (481 atoms): 1,960 s on one H100.", "r²SCAN transmission in our DFT code (160 atoms): 1,989 s on 32 vCPUs (AMD EPYC 9755).", "PBEsol transmission in our DFT code (160 atoms): 3,163 s on 32 vCPUs (AMD EPYC 9755).", "LAK transmission in our DFT code (160 atoms): 3,006 s on 32 vCPUs (AMD EPYC 9755)."]}